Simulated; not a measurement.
{"material": "amorphous SiO₂/largely crystalline HfO₂ with an oxide layer of 50% Rb and 50% Sr, at 10.9×10¹⁴ cations/cm²", "family": "thinner and thicker dipole layers between amorphous silica and largely crystalline hafnia", "design": {"dopant": "Rb", "codopant": "Sr", "share": 50, "cations": 12}, "added_cations_1e14_per_cm2": {"Rb": 5.44, "Sr": 5.44}, "method": "Learned potentials made this structure. NEP89 quenched the two films, and PET-MAD relaxed them, and then, with every mass set to 25 u, melted the middle of the stack at 5000 K, held it at 3200 K for 4.5 ps, cooled it to 1400 K in 9 ps and then to 100 K, and relaxed it. r²SCAN at 500 eV (PAW, Γ point, dipole correction) then relaxed it for up to 12 steps, towards 0.12 eV/Å. Atoms tagged 0 stayed where the potentials put them, and those tagged 2 moved as one body. The undoped stacks' and crystalline oxides' values were calculated beforehand in the DFT code, with the same PAW files. A threshold shift is the vacuum step of a blank, which is the same stack with a layer of HfO₂, less this stack's. The blank's layer has as many cations as this one. What HSE06 adds to the blank is taken from a blank with eight. No cell was tested for whether bonds still join the silica to the hafnia.", "check_against_measurements": "At this dose the method failed its check. With La, Al and Y, mean shifts from the blank were 0.37 V off, where predicting no shift gives 0.29, though the three came out in the measured order. From the stack with no layer, which wasn't the check's zero, they were 0.20 V off. The measured values were interpolated or scaled from other doses, and the other elements and quantities are unchecked at this one. No measured shift was compared for Rb. Measured with Sr alone, in other stacks: the most negative of five caps of unknown dose (Kirsch et al., Applied Physics Letters, 2008), whose shifts were 0.25 to 0.6 V in size (Sivasubramani et al., VLSI Symposium 2007).", "limits": "There is no silicon channel, gate metal or fixed charge, and the layer was put at the interface by hand. The potentials have no explicit long-range electrostatics. PET-MAD's energies favour large dipoles more than r²SCAN's do, so it probably exaggerates differences between layers. The slab's free faces can set its gap. The melt's height is fixed by an assumed volume for each oxide, which the added thickness mostly repeats.", "note": "This is one small glass. Its step scatters from glass to glass by 0.6 to 1.2 V, depending on the layer, so only the mean of many is a prediction. A state's shares are as the DFT code divides it among the atoms, and another division would give other shares.", "zero_of_the_shifts": "The blank only adds HfO₂ to HfO₂, which should shift nothing, yet its vacuum step lies 0.41 ± 0.05 V from that of the stack with no layer, for an unknown cause. So the zero of these shifts is unsure by about that much, and those from the blank were mostly more negative than the measured ones.", "threshold_shift_of_all_cells_V": {"mean": -2.36, "standard_error": 0.113, "cells": 120, "mean_from_the_stack_with_no_layer": -1.944}, "r2SCAN": {"vacuum_step_hafnia_less_silica_eV": 0.467, "slab_gap_eV": 3.275, "highest_filled_state_shares": {"O": 0.88, "Si": 0.0, "Hf": 0.0, "Rb": 0.04, "Sr": 0.08}, "lowest_empty_state_shares": {"O": 0.7, "Si": 0.24, "Hf": 0.0, "Rb": 0.04, "Sr": 0.02}, "threshold_shift_V": -2.21, "largest_force_left_eV_per_angstrom": 0.102, "dopants": {"Rb": {"effective_coordination_number": 6.13, "oxygen_bond_angstrom": 2.914, "share_of_its_oxygens_on_Si": 0.68, "share_of_its_oxygens_on_Hf": 0.35}, "Sr": {"effective_coordination_number": 4.45, "oxygen_bond_angstrom": 2.458, "share_of_its_oxygens_on_Si": 0.65, "share_of_its_oxygens_on_Hf": 0.4}}, "Si_O_Si_bridges": 42, "oxygens_on_one_Si": 12, "O_O_bonds": 0}, "structure_from_the_learned_potentials": {"cell_angstrom": [10.5, 10.5, 31.0], "elements": "O O O O Si O O Si Si Si O O Si O O O O Si Si O O O O O Si Si O Si O O O O O Si Si Si O Si Si Si Si O O O O O O Si O O O O O O O O O O Si Si Si O O Si O O Si O O O Si O O O O O Hf O O Hf O O O O Hf O O O O O O O Hf O Hf O Hf O O Hf O O Hf Hf Hf Hf O Hf Hf O O Hf O O Hf O O O O O O Hf Hf O Hf O O O O O Hf Hf Hf O O Hf O Hf O O Hf O O O O Rb Rb O Sr Sr O Sr Rb Sr Sr O Sr O O Rb O O Rb O Rb", "tags": "101101000001100010010001011001010111111110001101100101011110111010010001211112222122122111112211122211121112211212122121211121121212222212211222111111111111111111111", "positions_angstrom": [[2.225, 7.391, 10.388], [8.428, 9.501, 7.571], [1.285, 2.407, 9.746], [1.063, 6.945, 12.698], [6.46, 1.243, 6.094], [6.598, 4.252, 15.043], [7.334, 5.438, 5.811], [0.918, 10.482, 6.608], [5.293, 10.36, 8.339], [8.407, 6.592, 6.27], [3.147, 2.494, 6.177], [8.989, 7.092, 11.868], [7.618, 7.893, 11.441], [2.041, 4.934, 6.148], [6.105, 4.55, 8.061], [6.341, 0.931, 7.687], [5.325, 0.065, 9.93], [0.314, 2.493, 8.421], [7.405, 8.448, 8.266], [1.287, 10.333, 10.234], [0.814, 1.424, 7.331], [8.409, 8.034, 5.439], [5.873, 8.886, 7.878], [4.784, 5.205, 10.328], [0.693, 5.272, 7.015], [10.313, 6.382, 17.254], [5.385, 1.377, 12.171], [3.574, 0.929, 6.222], [9.287, 2.164, 8.814], [5.264, 2.716, 9.785], [3.861, 0.274, 7.698], [3.222, 0.216, 14.444], [2.281, 0.068, 5.71], [0.252, 9.509, 9.298], [2.375, 7.638, 12.001], [10.254, 6.071, 12.159], [5.141, 4.895, 12.996], [0.906, 6.76, 9.703], [8.94, 1.218, 10.102], [5.255, 5.137, 14.712], [1.972, 10.497, 13.446], [7.872, 6.982, 7.762], [10.147, 10.115, 5.66], [5.003, 0.852, 5.424], [7.421, 9.144, 12.374], [10.372, 7.995, 9.648], [0.218, 3.897, 7.68], [5.808, 1.456, 10.674], [2.0, 1.265, 12.276], [9.927, 5.966, 6.244], [1.153, 6.205, 8.243], [6.412, 6.773, 11.619], [7.592, 0.254, 5.434], [0.542, 10.363, 14.071], [3.555, 4.084, 8.188], [7.461, 1.546, 10.584], [3.871, 7.021, 12.228], [5.215, 6.68, 15.177], [1.092, 1.291, 10.958], [6.264, 4.364, 6.429], [5.028, 5.944, 11.789], [9.342, 10.248, 9.639], [0.231, 5.613, 10.626], [4.898, 4.13, 9.102], [9.988, 1.549, 11.319], [6.743, 2.852, 5.98], [3.355, 4.049, 6.562], [9.791, 4.836, 12.998], [0.94, 9.397, 7.812], [4.732, 4.597, 5.874], [8.635, 9.6, 5.961], [7.514, 8.296, 9.859], [4.516, 9.58, 23.76], [8.317, 9.565, 19.865], [0.497, 6.161, 19.912], [5.962, 4.492, 21.421], [9.836, 4.398, 19.944], [7.285, 0.833, 25.52], [1.987, 9.578, 23.554], [0.745, 2.58, 25.142], [7.284, 7.836, 25.532], [10.066, 4.835, 17.877], [7.284, 4.329, 25.526], [4.841, 4.334, 25.568], [4.069, 0.865, 19.861], [4.841, 7.828, 25.571], [4.52, 2.582, 23.755], [4.472, 7.999, 18.12], [7.969, 0.828, 21.853], [8.48, 4.298, 21.891], [3.124, 4.324, 21.942], [5.387, 9.915, 20.473], [5.99, 2.58, 25.149], [9.763, 9.579, 23.763], [4.397, 4.181, 20.175], [0.316, 9.499, 19.886], [7.193, 2.69, 21.39], [4.843, 0.832, 25.571], [7.236, 6.089, 23.571], [5.988, 9.58, 25.152], [9.735, 7.671, 18.134], [0.621, 7.833, 21.74], [9.723, 0.856, 19.73], [0.739, 6.08, 25.145], [1.663, 2.598, 21.422], [1.645, 9.623, 21.474], [0.491, 0.868, 21.52], [3.402, 7.83, 24.04], [5.984, 6.081, 25.152], [0.39, 2.65, 19.742], [0.632, 4.363, 21.584], [8.649, 7.832, 24.053], [2.993, 2.69, 19.859], [7.234, 9.582, 23.567], [7.22, 6.034, 21.495], [4.519, 6.082, 23.752], [10.097, 4.334, 25.573], [10.205, 0.695, 17.901], [2.038, 7.833, 25.518], [5.54, 2.234, 20.335], [9.765, 6.084, 23.759], [1.845, 6.103, 21.441], [7.104, 9.471, 21.378], [3.074, 0.846, 21.845], [3.405, 4.331, 24.037], [4.05, 0.858, 17.928], [8.372, 2.644, 19.781], [1.991, 2.583, 23.554], [8.388, 7.834, 21.918], [2.038, 4.327, 25.511], [4.256, 8.04, 20.049], [3.406, 0.83, 24.037], [8.652, 4.332, 24.052], [10.098, 0.832, 25.571], [9.767, 2.584, 23.759], [0.743, 9.578, 25.144], [8.396, 6.032, 19.917], [8.655, 0.832, 24.049], [2.038, 0.828, 25.508], [6.018, 7.529, 20.929], [9.714, 7.797, 20.187], [1.988, 6.087, 23.558], [10.096, 7.828, 25.576], [7.24, 2.586, 23.565], [3.992, 4.303, 15.324], [7.0, 6.805, 17.524], [8.095, 4.619, 10.194], [6.091, 0.308, 14.988], [1.146, 9.255, 17.684], [4.718, 2.224, 14.286], [1.344, 6.812, 16.959], [8.918, 4.377, 15.109], [8.358, 1.042, 13.58], [4.646, 9.704, 16.387], [3.566, 5.953, 17.127], [2.51, 9.157, 12.527], [5.19, 9.539, 13.099], [3.152, 7.906, 21.899], [9.381, 6.384, 15.931], [1.724, 2.602, 17.304], [2.855, 9.585, 19.812], [5.094, 4.619, 18.466], [6.531, 2.479, 17.524], [3.359, 6.098, 20.007], [9.202, 8.525, 14.505]]}, "structure_after_r2SCAN": {"cell_angstrom": [10.5, 10.5, 31.0], "elements": "O O O O Si O O Si Si Si O O Si O O O O Si Si O O O O O Si Si O Si O O O O O Si Si Si O Si Si Si Si O O O O O O Si O O O O O O O O O O Si Si Si O O Si O O Si O O O Si O O O O O Hf O O Hf O O O O Hf O O O O O O O Hf O Hf O Hf O O Hf O O Hf Hf Hf Hf O Hf Hf O O Hf O O Hf O O O O O O Hf Hf O Hf O O O O O Hf Hf Hf O O Hf O Hf O O Hf O O O O Rb Rb O Sr Sr O Sr Rb Sr Sr O Sr O O Rb O O Rb O Rb", "tags": "101101000001100010010001011001010111111110001101100101011110111010010001211112222122122111112211122211121112211212122121211121121212222212211222111111111111111111111", "positions_angstrom": [[2.162, 7.419, 10.41], [8.428, 9.501, 7.571], [1.268, 2.366, 9.761], [1.009, 6.906, 12.706], [6.46, 1.243, 6.094], [6.812, 4.461, 14.947], [7.334, 5.438, 5.811], [0.918, 10.482, 6.608], [5.293, 10.36, 8.339], [8.407, 6.592, 6.27], [3.147, 2.494, 6.177], [8.906, 7.079, 11.858], [7.602, 7.98, 11.44], [2.041, 4.934, 6.148], [6.105, 4.55, 8.061], [6.341, 0.931, 7.687], [5.3, 0.073, 9.923], [0.314, 2.493, 8.421], [7.405, 8.448, 8.266], [1.261, 10.293, 10.264], [0.814, 1.424, 7.331], [8.409, 8.034, 5.439], [5.873, 8.886, 7.878], [4.792, 5.249, 10.274], [0.693, 5.272, 7.015], [10.433, 7.005, 16.853], [5.347, 1.409, 12.168], [3.574, 0.929, 6.222], [9.287, 2.164, 8.814], [5.246, 2.721, 9.786], [3.861, 0.274, 7.698], [3.249, 0.269, 14.453], [2.281, 0.068, 5.71], [0.237, 9.496, 9.294], [2.315, 7.605, 12.037], [10.18, 6.077, 12.181], [5.348, 4.894, 12.853], [0.864, 6.753, 9.71], [8.916, 1.209, 10.086], [5.472, 5.296, 14.539], [1.967, 10.461, 13.523], [7.872, 6.982, 7.762], [10.147, 10.115, 5.66], [5.003, 0.852, 5.424], [7.436, 9.272, 12.319], [10.33, 7.985, 9.605], [0.218, 3.897, 7.68], [5.782, 1.453, 10.676], [1.901, 1.206, 12.334], [9.927, 5.966, 6.244], [1.153, 6.205, 8.243], [6.294, 6.973, 11.549], [7.592, 0.254, 5.434], [0.616, 10.342, 14.323], [3.555, 4.084, 8.188], [7.431, 1.542, 10.55], [3.766, 6.902, 12.245], [5.456, 6.896, 14.786], [1.048, 1.251, 10.978], [6.264, 4.364, 6.429], [5.023, 5.997, 11.733], [9.341, 10.256, 9.607], [0.165, 5.626, 10.628], [4.898, 4.13, 9.102], [9.947, 1.522, 11.319], [6.743, 2.852, 5.98], [3.355, 4.049, 6.562], [9.742, 4.791, 12.961], [0.94, 9.397, 7.812], [4.732, 4.597, 5.874], [8.635, 9.6, 5.961], [7.544, 8.344, 9.845], [4.522, 10.314, 23.415], [8.414, 10.289, 19.505], [0.56, 6.87, 19.546], [6.045, 5.252, 21.022], [9.884, 5.118, 19.643], [7.291, 1.568, 25.175], [1.993, 10.312, 23.209], [0.751, 3.314, 24.797], [7.29, 8.57, 25.187], [10.111, 5.498, 17.548], [7.29, 5.063, 25.181], [4.847, 5.068, 25.224], [4.14, 1.578, 19.579], [4.847, 8.562, 25.226], [4.526, 3.316, 23.41], [4.795, 8.426, 17.879], [8.043, 1.561, 21.502], [8.538, 5.04, 21.545], [3.155, 5.042, 21.605], [5.519, 10.63, 20.034], [5.996, 3.315, 24.804], [9.769, 10.314, 23.418], [4.444, 4.878, 19.865], [0.435, 10.23, 19.371], [7.254, 3.428, 21.063], [4.849, 1.567, 25.226], [7.242, 6.823, 23.226], [5.994, 10.314, 24.807], [9.749, 8.307, 17.653], [0.66, 8.587, 21.319], [9.781, 1.58, 19.352], [0.746, 6.815, 24.8], [1.695, 3.308, 21.089], [1.713, 10.326, 21.064], [0.548, 1.549, 21.132], [3.408, 8.565, 23.695], [5.99, 6.816, 24.807], [0.438, 3.371, 19.404], [0.673, 5.087, 21.251], [8.655, 8.566, 23.708], [3.037, 3.39, 19.556], [7.24, 10.316, 23.222], [7.304, 6.786, 21.162], [4.525, 6.817, 23.407], [10.103, 5.068, 25.228], [10.1, 1.525, 17.467], [2.044, 8.568, 25.173], [5.579, 2.942, 20.091], [9.771, 6.818, 23.414], [1.893, 6.824, 21.088], [7.193, 10.201, 21.031], [3.118, 1.546, 21.496], [3.411, 5.066, 23.692], [4.152, 1.694, 17.636], [8.414, 3.378, 19.442], [1.997, 3.317, 23.209], [8.481, 8.577, 21.546], [2.044, 5.062, 25.166], [4.361, 8.711, 19.753], [3.413, 1.565, 23.692], [8.659, 5.067, 23.707], [10.104, 1.566, 25.226], [9.773, 3.318, 23.414], [0.749, 10.312, 24.799], [8.462, 6.773, 19.564], [8.661, 1.566, 23.704], [2.044, 1.563, 25.163], [6.064, 8.288, 20.741], [9.795, 8.543, 19.752], [1.995, 6.821, 23.213], [10.102, 8.563, 25.231], [7.246, 3.321, 23.22], [4.156, 4.577, 15.172], [7.101, 7.006, 17.202], [8.025, 4.613, 10.327], [6.157, 0.496, 14.876], [0.913, 10.021, 16.929], [4.645, 2.352, 14.23], [1.476, 7.434, 16.655], [9.148, 4.675, 15.25], [8.154, 1.658, 13.491], [4.709, 10.291, 16.5], [3.695, 6.552, 16.75], [2.467, 9.109, 12.616], [5.24, 9.478, 13.242], [3.186, 8.622, 21.55], [9.61, 6.872, 15.462], [1.924, 3.401, 17.046], [3.008, 10.262, 19.432], [5.104, 5.18, 18.111], [6.591, 2.997, 17.321], [3.434, 6.788, 19.694], [8.647, 9.178, 14.786]]}, "run_times": ["melt and quench of 2 cells with the learned potential PET-MAD, 64 runs (165 atoms): 2,137 to 5,387 s each on 4 vCPUs (AMD EPYC, Intel Xeon).", "r²SCAN relaxation, 121 runs (165 atoms): 129 to 1,321 s each on 16 vCPUs (AMD EPYC, Intel Xeon).", "HSE06 single point, 4 runs (165 atoms): 450 to 978 s each on 16 vCPUs (AMD EPYC, Intel Xeon)."]}